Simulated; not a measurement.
{"formula": "Y2Pd2Ga", "space_group": "Immm", "property": "electric field gradients and quadrupole couplings", "method": {"name": "r²SCAN", "program": "our DFT code", "known_error": "In our tests on 74 crystals, 83 quadrupole couplings of various elements lay typically 10% from the measured ones, and within 25% four times in five, though small ones can be far off."}, "notes": ["The gradients are for atoms at rest. Vzz is the tensor's principal value of largest size. A coupling is the size of eQVzz/h, for the isotope's tabulated quadrupole moment Q (Stone, IAEA, INDC(NDS)-0833, 2021).", "The gradient at Pd is what is left of large parts that cancel. In our repeats of gradients over 0.3 × 10²¹ V/m² that passed our other checks, our DFT code's and VASP's sizes differed by over a quarter at 3 of 36 sites of Pd and 12 of 55 of Pt."], "caution": "Some of these results are doubtful; see the notes after them.", "structure": {"cell": {"a": 4.357, "b": 5.652, "c": 8.389}, "sites": [["Y", "4i", 0, 0, 0.2983], ["Pd", "4g", 0, 0.2616, 0], ["Ga", "2b", 0, 0.5, 0.5]], "relaxed_in": "r²SCAN", "starting_structure": "a calculated one from the Alexandria database"}, "values": {"sites": {"Y": {"Vzz_1e21_V_per_m2": 4.5, "asymmetry": 0.32}, "Pd": {"Vzz_1e21_V_per_m2": 15.6, "asymmetry": 0.23, "isotope": "105Pd", "quadrupole_coupling_size_MHz": 249, "highest_NQR_line_MHz": 73.8}, "Ga": {"Vzz_1e21_V_per_m2": -4.21, "asymmetry": 0.86, "Vzz_axis": "along a", "isotope": "69Ga", "quadrupole_coupling_size_MHz": 17.4, "highest_NQR_line_MHz": 9.73}}}, "ground_state": {"method": "r²SCAN", "program": "our DFT code", "energy_above_hull_meV_per_atom": 37, "magnetic_order": "none"}, "notes_on_the_results": {"notes": ["By Löwdin's projections, Ga's p orbital along the axis of Vzz holds 0.90 electrons, and the two across it 0.89 each on average. These counts move charge from anions to cations, so they compare only between sites with like neighbours, and to about 0.03 electron. In our tests an imbalance of under 0.2 electron followed the gradient poorly.", "At Y and Pd, a coarser mesh of k-points may change the gradient by up to a quarter, or by 0.04 × 10²¹ V/m² where it is small.", "Where the asymmetry is near 1, Vzz's sign and axis say little.", "The remaining notes are on the crystal's structure and ground state.", "Learned potentials relaxed some other structures of this formula and put them higher, and DFT didn't calculate them, so one may still be lower."]}, "run_times": {"this_property": ["Our DFT code, r²SCAN single point with electric field gradients (5 atoms, 4,000 k-points): 16 s on 16 vCPUs (AMD EPYC).", "Our DFT code, r²SCAN single point with electric field gradients (5 atoms, 1,944 k-points): 28 s on 4 vCPUs (AMD EPYC).", "Our DFT code, r²SCAN single point (5 atoms, 864 k-points): 23 s on 4 vCPUs (AMD EPYC).", "Together these used 7.7 vCPU-minutes."]}}